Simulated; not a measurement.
{"formula": "VSb3(PO4)6", "space_group": "R3", "property": "band gap and magnetic moments under pressure", "method": {"name": "r²SCAN+U (U = 1 eV on V), from cells of slightly less and more volume with the shape and atoms relaxed, at 0 K", "program": "dft", "known_error": "In our tests of r²SCAN on nine mostly stiff crystals without moments, the gap's dE/d ln V was on average 1.0 eV from the measured one and its dE/dP 7 meV per GPa, though a soft crystal's error per GPa can be many times that, and those tests say nothing of a magnet's slopes."}, "notes": ["The slopes leave out spin–orbit coupling, which can change them.", "The remaining notes are on the crystal's structure and ground state.", "In our tests on oxides, the gap in r²SCAN with a U missed measured ones by 0.5 eV on average, and was about as often too wide as too narrow.", "r²SCAN+U can choose the wrong magnetic order, or give one to a crystal that really has none."], "caution": "Some of these results are doubtful; see the notes after them.", "values": {"gap_slope_with_pressure_meV_per_GPa": null, "gap_slope_with_log_volume_eV": null, "least_direct_gap_slope_with_log_volume_eV": null, "log_moment_slope_with_log_volume": 0.0, "hydrostatic_bulk_modulus_GPa": 71.5}, "structure": {"cell": {"a": 8.324, "c": 22.268}, "sites": [["V", "3a", 0, 0, 0.0041], ["Sb", "3a", 0, 0, 0.2146], ["Sb", "3a", 0, 0, 0.5002], ["Sb", "3a", 0, 0, 0.7094], ["P", "9b", 0.0026, 0.2859, 0.106], ["P", "9b", -0.0022, 0.713, 0.6087], ["O", "9b", 0.0808, 0.219, 0.7601], ["O", "9b", -0.0071, 0.8013, 0.5483], ["O", "9b", 0.081, 0.22, 0.058], ["O", "9b", -0.0236, 0.806, 0.2692], ["O", "9b", 0.1444, 0.4598, 0.8338], ["O", "9b", 0.1899, 0.7536, 0.6224], ["O", "9b", 0.1996, 0.7539, 0.3251], ["O", "9b", 0.1299, 0.497, 0.1152]], "relaxed_in": "r²SCAN+U (U = 1 eV on V)", "starting_structure": "a calculated one from the Materials Project"}, "ground_state": {"method": "r²SCAN+U", "program": "dft", "energy_above_hull_meV_per_atom": 0, "band_gap_eV": 1.7, "band_gap_with_spin_orbit_eV": 1.7, "magnetic_order": "ferromagnetic", "kind_of_order_is_decided_in_this_method": false}, "notes_on_the_results": {"notes": ["With 2% less and more volume (steps of 0.02 in ln V), and the shape and atoms relaxed, in the same magnetic order, the pressure changes by +1.46 and −1.39 GPa, which is a bulk modulus of 71.5 GPa. Each 1% of volume changes a by 0.36% and c by 0.28%.", "The r²SCAN+U gap changes by +91 meV when squeezed and by −103 meV when stretched. Those make no single slope. The squeezed side alone gives a dE/d ln V of −4.57 eV and the stretched side −5.13, and neither counts as a result.", "The least direct gap changes by +94 meV when squeezed and by −104 meV when stretched. Those make no single slope. The squeezed side alone gives a dE/d ln V of −4.70 eV and the stretched side −5.22, and neither counts as a result.", "The integral of the spin density's size, which is 0.06 μB per atom, changes by −0.01% when squeezed and by 0.00% when stretched, so d ln m/d ln V is 0.00. The net moment doesn't change.", "The remaining notes are on the crystal's structure and ground state.", "The crystal's relaxation moved far from the starting structure.", "The magnetic order is undecided, since the lowest states are too close to rank with confidence. The spins lie 8.3 Å or more apart and hardly couple, so they would be paramagnetic at all but the lowest temperatures."]}, "run_times": {"this_property": ["r²SCAN+U relaxation in a fixed cell, 5 runs (34 atoms, 98 k-points, spin-polarised): from 48 s (2 steps) to 1.9 min (5 steps) on 16 vCPUs, summing to 5.9 min.", "r²SCAN+U single point with band energies, 3 runs (34 atoms, 98 k-points, bands at 32 k-points, spin-polarised): 34 to 48 s each on 16 vCPUs, summing to 2.1 min.", "Together these used 2.1 vCPU-hours."]}}